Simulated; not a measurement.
{"formula": "SrMgAu2Ga", "space_group": "I-4m2", "property": "optical response and colour of a metal", "method": {"name": "r²SCAN", "program": "dft", "known_error": "In our tests on 21 metals, its reflectance near 633 nm missed the measured one by 4 percentage points in the median, but by 19 to 28 in copper, TiN and AuAl₂, and in an earlier test by 38 in VN."}, "notes": ["The spectrum is that of independent particles, without local fields or spin–orbit coupling. The free electrons' damping isn't calculated, but taken as 0.1 eV. The transitions between bands are smeared by 0.1 eV, and their lifetimes, which would smooth peaks and dips, are left out.", "A reflectance is a flat surface's at normal incidence, and the colour is that of its mirror reflection in daylight. They and ε are means over polarisations. The film is free-standing and has that mean ε, and the sunlight is AM1.5G. The sphere is far smaller than the wavelength, and a value for a range is a mean over photon energy. The dip is the lowest clear local minimum from 390 to 750 nm, and its place is only rough.", "r²SCAN puts the filled d bands of Au too high, so any transitions from them begin too low, in a true metal by some tenths of an eV.", "The lowest plasmon is taken as the first energy at which ε₁ rises through zero with an ε₂ under 2, or under 5 if that zero is sharp. The strongest peak of energy loss can lie far higher. Over 8 eV ε₁ often grazes zero, so the plasmon can be many eV wide, and another zero could have counted. Its energy hasn't been tested against measurement."], "structure": {"cell": {"a": 4.329, "c": 11.967}, "sites": [["Sr", "2a", 0, 0, 0], ["Mg", "2c", 0, 0.5, 0.25], ["Au", "4e", 0, 0, 0.3827], ["Ga", "2d", 0, 0.5, 0.75]], "relaxed_in": "r²SCAN", "starting_structure": "a calculated one from the Alexandria database"}, "values": {"unscreened_plasma_energy_of_free_electrons_eV": 5.38, "least_unscreened_plasma_energy_over_polarisations_eV": 4.53, "polarisation_of_plasmon_and_onset": "across c", "lowest_plasmon_eV": 10.03, "interband_onset_eV": null, "reflectance_percent": {"450 nm": 58, "550 nm": 73, "633 nm": 79, "650 nm": 79}, "permittivity_at_633_nm": {"ε1": -18, "ε2": 12}, "dip_in_reflectance": {"wavelength_nm": 420, "reflectance_percent": 48}, "interband_ε2": {"0.5 eV": 94, "0.75 eV": 40, "1 eV": 36, "1.25 eV": 28, "1.5 eV": 21, "2 eV": 10, "3 eV": 6.7, "5 eV": 4.8}, "plasmonic_quality_−ε1/ε2_at_633_nm": 1.5, "colour_CIELAB": {"L*": 88, "a*": 0, "b*": 14, "C*": 14}, "sunlight_absorbed_by_an_opaque_piece_percent": 28, "daylight_through_a_10_nm_film_percent": 40, "width_of_hyperbolic_range_eV": 0.0, "absorption_of_a_small_sphere_in_water_um2_per_um3": {"400 to 700 nm": 29, "700 to 1350 nm": 4.1}, "mean_interband_ε2_from_800_to_2500_nm": 39}, "ground_state": {"method": "r²SCAN", "program": "dft", "energy_above_hull_meV_per_atom": 22, "magnetic_order": "none"}, "notes_on_the_results": {"notes": ["The free electrons' plasma energy is 5.38 eV (5.8 across c and 4.5 along c). The plasmon is given for light polarised across c, where the crystal conducts best. That polarisation's ε₁ first rises through zero at 4.39 eV, but with an ε₂ of 3.9 that is too damped to count as a plasmon. With such a loss a zero counts only if its width is under a fifth of its energy, and this one's width is 2.87 eV. The lowest zero that is sharp, or has little loss, is the plasmon at 10.03 eV. By axis, the lowest plasmons are: none under 8 eV (a zero at 4.39 eV is too damped) across c and 7.71 eV along c.", "Up to 8 eV, the mean ε₂ of the transitions between bands has a local peak of 100 at 0.4 eV. For light polarised across c, the ε₂ of the transitions between bands is already over 1 at 0.3 eV, the lowest energy that is looked at, so no onset is given. A clear window, in which it stays under 1 just above the plasmon, is looked for only where the plasmon lies under 5 eV.", "At 633 nm, depending on the polarisation, it reflects 78% across c and 80% along c, a contrast of 2 points.", "The absorption of a small sphere of it in water has no strong, clear peak between 0.5 and 5 eV, but rises to 82 μm² per μm³ by 5 eV. The sphere's plasmon needs ε₁ near −3.5 and a small ε₂.", "From 4.40 eV to 5.14 eV, ε₁ is negative for one polarisation and positive for another, and that is the widest of several such stretches. But to count as hyperbolic it has to be larger in size than ε₂ in both, and no such range is 0.05 eV wide. Within that stretch it comes nearest at 4.60 eV, where ε is 0.40 + 4.4i across c and −1.8 + 6.1i along c."]}, "run_times": {"this_property": ["r²SCAN single point with independent-particle optics (5 atoms, 512 k-points, 76 bands, k·p interpolation between the k-points): 71 s on 4 vCPUs (AMD EPYC)."]}}